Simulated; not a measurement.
{"formula": "MgCrPaO6", "space_group": "C2", "property": "refractive index and optical absorption", "method": {"name": "r²SCAN by independent particles, moved to HSE06's gap, without excitons, local fields, phonons or spin–orbit coupling", "program": "dft", "known_error": "We have no test on magnets, and in our tests on 54 other crystals with direct gaps over 1.2 eV, it missed the refractive index measured below the gap by 3% on average."}, "notes": ["HSE06 can hold up moments and open a false gap in a compound that is really a metal, as many with one d electron or a mixed valence are.", "The onsets share the error of HSE06's gap. In our tests on 44 magnetic insulators of 3d metals, HSE06 missed the measured gap, mostly an edge of absorption, by 0.7 eV on average, and was usually too wide.", "Coordinates of k are in the reciprocal axes of the conventional cell.", "The remaining notes are on the crystal's structure and ground state.", "Few compounds of Pa have been made, so a missing competing phase is likelier than usual.", "r²SCAN can choose the wrong magnetic order, or give one to a crystal that really has none."], "caution": "Some of these results are doubtful; see the notes after them.", "structure": {"cell": {"a": 4.957, "b": 8.924, "c": 4.788, "beta": 92.47}, "sites": [["Mg", "2a", 0, 0, 0], ["Cr", "2a", 0, 0.6593, 0], ["Pa", "2b", 0, 0.3417, 0.5], ["O", "4c", 0.1683, 0.5227, 0.2308], ["O", "4c", 0.1678, 0.8341, 0.2382], ["O", "4c", 0.2167, 0.1783, 0.2012]], "relaxed_in": "r²SCAN", "starting_structure": "a calculated one from the Alexandria database"}, "values": {"refractive_index_at_long_wavelengths": 2.36, "electronic_permittivity": 5.55, "refractive_index_at_589_nm": 2.61, "refractive_index_at_589_nm_by_polarisation": {"along b": 2.34, "at 39° from c": 2.51, "at 36° from a": 2.94}, "birefringence_at_long_wavelengths": 0.412, "birefringence_at_589_nm": 0.6, "abbe_number": null, "onset_of_direct_absorption_at_1_per_μm_eV": 2.3, "onset_above_band_gap_eV": 0.26, "onset_of_direct_absorption_at_10_per_μm_eV": 2.45, "direct_absorption_at_589_nm_per_μm": 0, "efficiency_of_an_ideal_solar_cell_0.5_μm_thick_by_direct_absorption_percent": 13.6}, "ground_state": {"method": "r²SCAN", "program": "dft", "energy_above_hull_meV_per_atom": 150, "magnetic_order": "ferromagnetic"}, "notes_on_the_results": {"notes": ["Every transition is moved up by 1.69 eV, which makes the least direct gap 2.30 eV, as in HSE06. The band gap in HSE06 is 2.04 eV, and without phonons nothing is absorbed between the two.", "The transition across r²SCAN's least direct gap, at a point near k = (0.1, 1, 0.33), is weak: its Kane energy 2|p|²/m is 0.03 eV, as a mean over polarisations. No transition at that point up to 3.0 eV higher has a mean Kane energy of 1 eV.", "The polarisations' onsets lie close together: their spread, from where one reaches 1 per μm to where all do, is 0.06 eV.", "Up to 9 eV, the mean ε₂, smoothed by 0.1 eV, has 5 peaks, of which the lowest in energy and the most prominent are 2.7 at 2.5 eV, 4.8 at 4.8 eV, 5.3 at 6.7 eV and 4.8 at 8.6 eV.", "The mean index doesn't rise from 656 nm to 486, where it is 2.52 and 2.48, so it has no Abbe number.", "Sunlight (AM1.5G) offers 13.8 mA/cm² above the band gap of 2.04 eV, of which a film 500 nm thick on a mirror, with no reflection at its front, absorbs 8.6 by direct transitions. With only the radiative loss of a perfect absorber with that gap, a film's efficiency would be 13.6%. That is as uncertain as the absorption near the edge.", "The shift exceeds the gap that it corrects, so the strength of the absorption near the edge is uncertain. Where that absorption is strong, the index is uncertain too, even at long wavelengths. In a magnet one shift for all transitions is crude, and those within an ion's own shell, which colour many such crystals, are missing. If p, d or f levels of Pa form a band edge, spin–orbit coupling mixes them, which can brighten a weak or forbidden transition, though not one that parity forbids. r²SCAN misplaces the f levels of Pa, so the transitions from or to them are unreliable.", "The remaining notes are on the crystal's structure and ground state.", "The crystal's relaxation began in space group P312 with 9 atoms in the primitive cell, and didn't keep that symmetry.", "Without a U, the gap in r²SCAN of a compound with moments on an open d shell can be several times too narrow."]}, "run_times": {"this_property": ["HSE06 single point with band energies (9 atoms, 80 k-points, bands at 7 k-points, spin-polarised): 2.1 min on 16 vCPUs (Intel Xeon).", "r²SCAN single point with independent-particle optics, 2 runs (9 atoms, 360 k-points, spin-polarised): 48 s (1 k-point for the optics, 29 empty bands) and 4.1 min (42 empty bands, k·p interpolation between the k-points) on 16 vCPUs (Intel Xeon).", "Together these used 1.9 vCPU-hours."]}}